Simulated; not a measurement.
{"formula": "La3Au8In3", "space_group": "Immm", "property": "Mössbauer parameters", "of": {"nucleus": "197Au"}, "method": {"name": "r²SCAN", "program": "dft", "known_error": "Those of linear gold(I) were 11 to 38% too small, and those of square-planar gold(III) up to 1.9 mm/s off, most of all where the measured one is near zero."}, "notes": ["Spin–orbit coupling is left out, which can move the gradients at and beside Au and In. In our tests it moved some heavy elements' by next to nothing, and Bi's in Bi₂Se₃ by over half.", "The line was fitted to shifts from −1.47 to +2.45 mm/s, so one outside that range may be further off."], "structure": {"cell": {"a": 4.617, "b": 9.983, "c": 13.918}, "sites": [["La", "2a", 0, 0, 0], ["La", "4i", 0, 0, 0.2926], ["Au", "8l", 0, 0.2908, 0.1367], ["Au", "8l", 0, 0.364, 0.3378], ["In", "2d", 0.5, 0, 0.5], ["In", "4h", 0, 0.2068, 0.5]], "relaxed_in": "r²SCAN", "starting_structure": "a calculated one from the Alexandria database"}, "values": {"sites": {"Au1": {"isomer_shift_mm_per_s": null, "quadrupole_splitting_mm_per_s": 1.37, "Vzz_1e21_V_per_m2": 12.1, "asymmetry": 0.61, "Vzz_axis": "at 77° to its shortest bond (to Au)"}, "Au2": {"isomer_shift_mm_per_s": null, "quadrupole_splitting_mm_per_s": -2.03, "Vzz_1e21_V_per_m2": -18.8, "asymmetry": 0.32, "Vzz_axis": "at 14° to its shortest bond (to Au)"}}}, "ground_state": {"method": "r²SCAN", "program": "dft", "energy_above_hull_meV_per_atom": 54, "magnetic_order": "none"}, "notes_on_the_results": {"notes": ["The parameters are for atoms at rest. Velocities are for the γ ray of 77.3 keV. The splitting has the sign of eQVzz, for the ground level's tabulated quadrupole moment Q of +547 mb (Stone, IAEA, INDC(NDS)-0833, 2021). A site's number counts its element's sites in the structure's order.", "At Au1 the isomer shift comes out as +3.79 mm/s.", "At Au2 the isomer shift comes out as +3.45 mm/s.", "By Löwdin's projections in the DFT code, Au1's d orbitals hold 9.67 electrons, and dxy + dx²−y² − (dxz + dyz)/2 − dz² is −0.01, with z along the axis of Vzz; Au2's d orbitals hold 9.65 electrons, and dxy + dx²−y² − (dxz + dyz)/2 − dz² is 0.00, with z along the axis of Vzz. These counts move charge from anions to cations, so they compare only between sites with like neighbours, and to about 0.03 electron. A positive imbalance makes Vzz more positive, but uneven p orbitals, which aren't counted, often outweigh it.", "The isomer shift is against a source in Pt, from the density at the nucleus by a straight line that is fitted to the measured shifts of 12 sites. It misses those by nearly a fifth of their range, so the shift isn't given as a value."]}, "run_times": {"this_property": ["r²SCAN single point with electric field gradients (14 atoms, 675 k-points): 2.8 min on 4 vCPUs (Intel Xeon).", "r²SCAN single point with electric field gradients on a coarser k-mesh as a check (14 atoms, 288 k-points): 98 s on 4 vCPUs (Intel Xeon).", "r²SCAN single point (14 atoms, 288 k-points): 32 s on 16 vCPUs (Intel Xeon).", "Together these used 26 vCPU-minutes."]}}